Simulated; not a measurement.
{"material": "amorphous BeTiO₃ on Si", "family": "amorphous insulators on silicon, germanium and other cubic channels", "design": {"channel": "Si", "host": "Be", "guest": "Ti", "share": 0.5, "nitrogen": 0}, "what": "one periodic stack of amorphous BeTiO₃ and Si(001), with two interfaces", "formula": "Be26Ti26O94Si88", "method": "A stack is periodic, with two abrupt interfaces on Si(001), and has no native oxide, interlayer, hydrogen or fixed charge. The insulator has just enough extra anions to take the electrons of the faces' cut bonds. The insulator was melted and quenched between the faces by the learned potential PET-MAD, with every mass set to 25 u, under restraints that keep the channel whole, its back bonds free of anions, the anions apart and the film unpolarised. Then r²SCAN relaxed it for up to about eight steps at one k-point, with the channel's inner planes held, and lined up the two sides by the potentials at their atoms. The insulator's edges are medians over 6 cells of the glass alone, which PET-MAD quenched and r²SCAN relaxed. They are from PBE0 with 1/ε∞ of exact exchange, in one snapshot of PET-MAD's zero-point and 300 K vibrations. The channel's edges are HSE06's at r²SCAN's lattice, with the valence edge raised as spin–orbit coupling raises r²SCAN's. The code is our DFT code, but for the channel's lattice and spin–orbit shift and the glass's ε∞, which are VASP's.", "check_against_measurements": {"summary": "This method failed its check, against internal photoemission from one group on 12 channels and photoemission from seven groups on silicon. Between channels, a change in the insulator's conduction edge over the channel's valence edge was 0.68 eV off (root mean square), where 0.5 was allowed and predicting no change gives 0.70. A change of insulator was 0.69 eV off for electrons, against 0.64, and 0.87 for holes, against 0.92. Without silica, both were about twice as far off as predicting no change. Against internal photoemission, the conduction edges of insulators other than silica lay 0.5 eV too low on silicon, on average, and 0.5 eV too high on germanium. Barriers for holes were 0.7 eV too high on average, and Al₂O₃'s and HfO₂'s on silicon 0.9 to 2.3 eV too high. Nine of the alloy channels weren't compared, SiGe among them. The channel's gap, which the barrier for electrons subtracts, is unchecked, as are the density, the permittivity and the bonds.", "properties": {}}, "caveats": ["The potential feels no long-range field, and it sets where the ions near the interface end up, and so the interface's dipole. Melting eight pairs again in r²SCAN moved their mean barriers by up to 0.7 eV, and the standard errors leave that out.", "A stack has a gap if r²SCAN gives it over 0.3 eV at its one k-point. The others are averaged in, and the mean is unsound if they are the majority.", "By our own rule, a cell is partly crystallised if its cations' strongest Bragg peak is over half a perfect crystal's. Glassy ones have 0.15 to 0.4 of it, and some lie between.", "The hybrid's gaps of these glasses can miss those of real films by about 2 eV either way. Silica's is 9.9 eV against a measured 8.9 (Afanas'ev and Stesmans, 2000)."], "against_photoemission": "This very pair wasn't compared. In the check's TiO₂ on Si, the barrier for holes is 1.13 eV above one group's measured value. This design may miss by another amount.", "this_stack": {"electron_barrier_ev": 0.457, "hole_barrier_ev": 3.628, "r2scan_gap_at_one_k_point_ev": 0.623}, "mean_of_all_stacks": {"electron_barrier_ev": null, "hole_barrier_ev": null, "percent_with_a_gap": 20.0}, "partly_crystallised": false, "strongest_bragg_peak_of_the_cations": 0.147, "mean_atom_of_the_channel_faces": {"bonds_to_insulator_anions": 2.0, "bonds_to_insulator_cations": 0.0, "bonds_along_the_face": 0.0, "share_with_under_four_bonds": 0.0}, "largest_force_left_ev_angstrom": 0.175, "quench_ps": 15.0, "structure_from_learned_potential": {"lattice_angstrom": [[10.88, 0.0, 0.0], [0.0, 10.88, 0.0], [0.0, 0.0, 30.453]], "sites_fractional": [["Si", 0.9948, 0.9628, 0.4495], ["Si", 0.2588, 0.2497, 0.4448], ["Si", 0.0078, 0.5007, 0.4521], ["Si", 0.3143, 0.7793, 0.4489], ["Si", 0.5045, 0.9971, 0.4334], ["Si", 0.6995, 0.2038, 0.4475], ["Si", 0.466, 0.4537, 0.4427], ["Si", 0.7703, 0.7715, 0.4459], ["Si", 0.1182, 0.3689, 0.4039], ["Si", 0.37, 0.1241, 0.3964], ["Si", 0.1395, 0.8619, 0.4052], ["Si", 0.3803, 0.6189, 0.402], ["Si", 0.6179, 0.3573, 0.4005], ["Si", 0.8757, 0.1169, 0.4091], ["Si", 0.6357, 0.869, 0.3963], ["Si", 0.8742, 0.6162, 0.4056], ["Si", 0.9943, 0.2446, 0.3598], ["Si", 0.2439, 0.9945, 0.3565], ["Si", 0.0011, 0.7441, 0.3598], ["Si", 0.2443, 0.4984, 0.3587], ["Si", 0.4954, 0.2462, 0.3536], ["Si", 0.7573, 0.0035, 0.3568], ["Si", 0.5014, 0.7445, 0.3561], ["Si", 0.7464, 0.4959, 0.3595], ["Si", 0.125, 0.125, 0.3126], ["Si", 0.375, 0.375, 0.3126], ["Si", 0.125, 0.625, 0.3126], ["Si", 0.375, 0.875, 0.3126], ["Si", 0.625, 0.125, 0.3126], ["Si", 0.875, 0.375, 0.3126], ["Si", 0.625, 0.625, 0.3126], ["Si", 0.875, 0.875, 0.3126], ["Si", 0.0, 0.0, 0.2679], ["Si", 0.25, 0.25, 0.2679], ["Si", 0.0, 0.5, 0.2679], ["Si", 0.25, 0.75, 0.2679], ["Si", 0.5, 0.0, 0.2679], ["Si", 0.75, 0.25, 0.2679], ["Si", 0.5, 0.5, 0.2679], ["Si", 0.75, 0.75, 0.2679], ["Si", 0.125, 0.375, 0.2233], ["Si", 0.375, 0.125, 0.2233], ["Si", 0.125, 0.875, 0.2233], ["Si", 0.375, 0.625, 0.2233], ["Si", 0.625, 0.375, 0.2233], ["Si", 0.875, 0.125, 0.2233], ["Si", 0.625, 0.875, 0.2233], ["Si", 0.875, 0.625, 0.2233], ["Si", 0.0, 0.25, 0.1786], ["Si", 0.25, 0.0, 0.1786], ["Si", 0.0, 0.75, 0.1786], ["Si", 0.25, 0.5, 0.1786], ["Si", 0.5, 0.25, 0.1786], ["Si", 0.75, 0.0, 0.1786], ["Si", 0.5, 0.75, 0.1786], ["Si", 0.75, 0.5, 0.1786], ["Si", 0.125, 0.125, 0.134], ["Si", 0.375, 0.375, 0.134], ["Si", 0.125, 0.625, 0.134], ["Si", 0.375, 0.875, 0.134], ["Si", 0.625, 0.125, 0.134], ["Si", 0.875, 0.375, 0.134], ["Si", 0.625, 0.625, 0.134], ["Si", 0.875, 0.875, 0.134], ["Si", 0.0014, 0.0035, 0.09], ["Si", 0.2462, 0.2526, 0.0875], ["Si", 1.0, 0.5029, 0.0878], ["Si", 0.2477, 0.7481, 0.0909], ["Si", 0.5015, 0.0027, 0.0881], ["Si", 0.7496, 0.2477, 0.0882], ["Si", 0.5021, 0.4996, 0.089], ["Si", 0.748, 0.7477, 0.089], ["Si", 0.1262, 0.3839, 0.0409], ["Si", 0.3732, 0.1269, 0.0433], ["Si", 0.1243, 0.874, 0.0476], ["Si", 0.371, 0.6242, 0.0465], ["Si", 0.6236, 0.3722, 0.0433], ["Si", 0.8817, 0.1274, 0.0435], ["Si", 0.6282, 0.8748, 0.0436], ["Si", 0.8697, 0.6236, 0.0428], ["Si", 0.9807, 0.2781, 0.9978], ["Si", 0.2698, 0.9729, 0.003], ["Si", 0.9841, 0.769, 0.0027], ["Si", 0.2758, 0.4889, 0.9956], ["Si", 0.4758, 0.2721, 0.9981], ["Si", 0.7818, 0.9752, 0.0013], ["Si", 0.4735, 0.7689, 0.004], ["Si", 0.7655, 0.4757, 0.9973], ["O", 0.6016, 0.8195, 0.7254], ["Be", 0.1703, 0.6525, 0.5064], ["Ti", 0.6403, 0.2418, 0.7068], ["Ti", 0.4147, 0.467, 0.5398], ["O", 0.252, 0.5865, 0.8487], ["O", 0.0568, 0.8976, 0.7108], ["O", 0.4561, 0.4931, 0.8063], ["Be", 0.1117, 0.6092, 0.9361], ["Be", 0.0571, 0.4959, 0.7118], ["O", 0.258, 0.9889, 0.7022], ["O", 0.7292, 0.7263, 0.5882], ["O", 0.8158, 0.7322, 0.7295], ["O", 0.4685, 0.3439, 0.5757], ["O", 0.203, 0.1675, 0.4832], ["Be", 0.489, 0.4067, 0.8499], ["Ti", 0.96, 0.7425, 0.7065], ["Be", 0.3822, 0.7325, 0.5437], ["O", 0.0572, 0.7081, 0.9635], ["O", 0.8166, 0.1872, 0.8073], ["Be", 0.7347, 0.0609, 0.6392], ["Ti", 0.5056, 0.2236, 0.6159], ["O", 0.7978, 0.3105, 0.5774], ["Ti", 0.1548, 0.0058, 0.7533], ["O", 0.889, 0.5199, 0.6082], ["O", 0.6614, 0.1819, 0.6447], ["O", 0.4899, 0.0583, 0.789], ["Ti", 0.9482, 0.9104, 0.8574], ["O", 0.5991, 0.0936, 0.4599], ["Ti", 0.4151, 0.9624, 0.5741], ["Be", 0.9833, 0.6461, 0.8621], ["O", 0.0493, 0.7749, 0.854], ["Ti", 0.611, 0.4834, 0.7816], ["Ti", 0.6268, 0.6962, 0.5425], ["Be", 0.9872, 0.6062, 0.6331], ["O", 0.6089, 0.0543, 0.8749], ["Ti", 0.2047, 0.2188, 0.6439], ["Be", 0.0218, 0.8585, 0.5303], ["O", 0.0457, 0.2317, 0.9533], ["O", 0.1198, 0.5991, 0.6101], ["O", 0.4108, 0.8952, 0.4569], ["O", 0.8421, 0.6304, 0.8456], ["O", 0.7012, 0.097, 0.7317], ["O", 0.0309, 0.1371, 0.7616], ["O", 0.9451, 0.763, 0.6404], ["Be", 0.6759, 0.6956, 0.7388], ["O", 0.1767, 0.3659, 0.8015], ["O", 0.2439, 0.5516, 0.9472], ["Ti", 0.6026, 0.9771, 0.756], ["O", 0.1153, 0.5919, 0.4668], ["O", 0.1069, 0.1076, 0.6214], ["O", 0.0903, 0.7372, 0.5371], ["Ti", 0.5444, 0.5123, 0.6663], ["O", 0.9102, 0.8869, 0.5586], ["Ti", 0.5686, 0.5836, 0.9214], ["Be", 0.1888, 0.0519, 0.5105], ["O", 0.9749, 0.5777, 0.6838], ["Be", 0.252, 0.4683, 0.6628], ["O", 0.9324, 0.968, 0.8041], ["Ti", 0.7954, 0.3966, 0.527], ["Ti", 0.4188, 0.2035, 0.7883], ["O", 0.673, 0.5009, 0.6305], ["O", 0.293, 0.6544, 0.7716], ["Be", 0.7574, 0.5764, 0.5961], ["O", 0.9388, 0.3927, 0.845], ["O", 0.7618, 0.2508, 0.8974], ["O", 0.2509, 0.5018, 0.5446], ["Be", 0.1851, 0.8727, 0.6909], ["O", 0.2185, 0.1499, 0.877], ["O", 0.4134, 0.276, 0.8429], ["O", 0.5196, 0.0917, 0.578], ["O", 0.4035, 0.9051, 0.6363], ["O", 0.0341, 0.5758, 0.8132], ["O", 0.4519, 0.4837, 0.8951], ["Ti", 0.1513, 0.7116, 0.8024], ["O", 0.3767, 0.8748, 0.9881], ["O", 0.5284, 0.2178, 0.9525], ["O", 0.5202, 0.7051, 0.6536], ["O", 0.6617, 0.8942, 0.8059], ["O", 0.3604, 0.3547, 0.4622], ["O", 0.6914, 0.7371, 0.4897], ["Be", 0.2202, 0.6409, 0.726], ["O", 0.9966, 0.3869, 0.7367], ["O", 0.067, 0.9706, 0.4984], ["O", 0.1906, 0.2569, 0.7], ["O", 0.2845, 0.0033, 0.5439], ["Be", 0.2894, 0.2661, 0.8692], ["O", 0.471, 0.6159, 0.5602], ["O", 0.872, 0.3757, 0.9844], ["O", 0.931, 0.4393, 0.4933], ["Ti", 0.5573, 0.8699, 0.6693], ["O", 0.3773, 0.3811, 0.985], ["Ti", 0.1244, 0.2796, 0.755], ["O", 0.7122, 0.5361, 0.5448], ["O", 0.603, 0.6864, 0.8771], ["Be", 0.3403, 0.5713, 0.8085], ["O", 0.2891, 0.7533, 0.5847], ["Be", 0.9149, 0.1007, 0.7898], ["Be", 0.9715, 0.1328, 0.6309], ["Be", 0.3745, 0.0225, 0.6744], ["Be", 0.8949, 0.5171, 0.8143], ["O", 0.6504, 0.6507, 0.7888], ["Be", 0.6834, 0.9617, 0.8505], ["Ti", 0.8452, 0.8646, 0.6092], ["O", 0.6349, 0.3968, 0.8374], ["O", 0.3651, 0.1481, 0.6414], ["Ti", 0.3533, 0.7095, 0.6392], ["O", 0.5022, 0.0119, 0.6994], ["O", 0.6991, 0.5181, 0.9515], ["O", 0.2298, 0.3835, 0.8875], ["O", 0.6809, 0.9268, 0.6358], ["O", 0.5166, 0.3411, 0.6689], ["O", 0.1977, 0.5071, 0.7063], ["O", 0.8694, 0.0361, 0.6296], ["Be", 0.3032, 0.5065, 0.8973], ["O", 0.5123, 0.5006, 0.4903], ["O", 0.8828, 0.8718, 0.9859], ["Ti", 0.7124, 0.7335, 0.8379], ["O", 0.6046, 0.5517, 0.7204], ["Ti", 0.7901, 0.311, 0.8429], ["O", 0.7264, 0.0389, 0.9581], ["O", 0.3698, 0.5401, 0.6477], ["O", 0.249, 0.745, 0.6842], ["O", 0.2053, 0.0198, 0.9588], ["O", 0.8837, 0.8635, 0.4608], ["O", 0.2082, 0.3808, 0.6232], ["Ti", 0.8304, 0.3721, 0.6328], ["Ti", 0.1189, 0.1112, 0.9199], ["O", 0.7856, 0.8714, 0.8707], ["O", 0.9504, 0.2712, 0.6442], ["O", 0.9953, 0.0259, 0.8953], ["O", 0.1831, 0.8841, 0.7898], ["O", 0.2654, 0.1508, 0.7705], ["O", 0.7241, 0.2837, 0.4917], ["O", 0.4964, 0.8321, 0.5465], ["Ti", 0.6524, 0.1431, 0.9202], ["Be", 0.8555, 0.3922, 0.7398], ["Ti", 0.1082, 0.4496, 0.8512], ["O", 0.0856, 0.6876, 0.746], ["Be", 0.1824, 0.4851, 0.5893], ["O", 0.045, 0.5587, 0.8964], ["O", 0.5424, 0.296, 0.7552], ["O", 0.5089, 0.6893, 0.9605], ["Be", 0.1534, 0.7061, 0.5799], ["O", 0.3021, 0.7192, 0.4984], ["O", 0.7968, 0.4518, 0.7807], ["O", 0.7698, 0.3449, 0.7011]]}, "structure_after_r2scan": {"lattice_angstrom": [[10.88, 0.0, 0.0], [0.0, 10.88, 0.0], [0.0, 0.0, 30.453]], "sites_fractional": [["Si", 0.991, 0.9727, 0.4475], ["Si", 0.2666, 0.2649, 0.4477], ["Si", 0.0005, 0.5069, 0.4521], ["Si", 0.3126, 0.7904, 0.4462], ["Si", 0.5056, 0.0052, 0.4336], ["Si", 0.6992, 0.2107, 0.4485], ["Si", 0.4719, 0.4716, 0.4424], ["Si", 0.7715, 0.7788, 0.4447], ["Si", 0.1205, 0.3756, 0.4062], ["Si", 0.3706, 0.1339, 0.3981], ["Si", 0.1374, 0.8707, 0.4044], ["Si", 0.379, 0.6273, 0.4008], ["Si", 0.6183, 0.3636, 0.4013], ["Si", 0.8733, 0.1247, 0.4088], ["Si", 0.6357, 0.8765, 0.3963], ["Si", 0.8705, 0.6203, 0.405], ["Si", 0.9984, 0.2493, 0.3603], ["Si", 0.2479, 0.0005, 0.3567], ["Si", 0.0017, 0.7465, 0.3595], ["Si", 0.2451, 0.5006, 0.3586], ["Si", 0.4978, 0.2495, 0.354], ["Si", 0.7589, 0.0071, 0.3562], ["Si", 0.5045, 0.7484, 0.3557], ["Si", 0.7468, 0.4975, 0.3588], ["Si", 0.125, 0.125, 0.3126], ["Si", 0.375, 0.375, 0.3126], ["Si", 0.125, 0.625, 0.3126], ["Si", 0.375, 0.875, 0.3126], ["Si", 0.625, 0.125, 0.3126], ["Si", 0.875, 0.375, 0.3126], ["Si", 0.625, 0.625, 0.3126], ["Si", 0.875, 0.875, 0.3126], ["Si", 0.0, 0.0, 0.2679], ["Si", 0.25, 0.25, 0.2679], ["Si", 0.0, 0.5, 0.2679], ["Si", 0.25, 0.75, 0.2679], ["Si", 0.5, 0.0, 0.2679], ["Si", 0.75, 0.25, 0.2679], ["Si", 0.5, 0.5, 0.2679], ["Si", 0.75, 0.75, 0.2679], ["Si", 0.125, 0.375, 0.2233], ["Si", 0.375, 0.125, 0.2233], ["Si", 0.125, 0.875, 0.2233], ["Si", 0.375, 0.625, 0.2233], ["Si", 0.625, 0.375, 0.2233], ["Si", 0.875, 0.125, 0.2233], ["Si", 0.625, 0.875, 0.2233], ["Si", 0.875, 0.625, 0.2233], ["Si", 0.0, 0.25, 0.1786], ["Si", 0.25, 0.0, 0.1786], ["Si", 0.0, 0.75, 0.1786], ["Si", 0.25, 0.5, 0.1786], ["Si", 0.5, 0.25, 0.1786], ["Si", 0.75, 0.0, 0.1786], ["Si", 0.5, 0.75, 0.1786], ["Si", 0.75, 0.5, 0.1786], ["Si", 0.125, 0.125, 0.134], ["Si", 0.375, 0.375, 0.134], ["Si", 0.125, 0.625, 0.134], ["Si", 0.375, 0.875, 0.134], ["Si", 0.625, 0.125, 0.134], ["Si", 0.875, 0.375, 0.134], ["Si", 0.625, 0.625, 0.134], ["Si", 0.875, 0.875, 0.134], ["Si", 0.0015, 0.0033, 0.0899], ["Si", 0.2477, 0.2508, 0.0884], ["Si", 0.9987, 0.5032, 0.0886], ["Si", 0.2465, 0.7497, 0.091], ["Si", 0.5027, 0.0014, 0.0883], ["Si", 0.7491, 0.2482, 0.0883], ["Si", 0.5026, 0.499, 0.0896], ["Si", 0.748, 0.7481, 0.0889], ["Si", 0.1237, 0.3798, 0.0431], ["Si", 0.3753, 0.1268, 0.0439], ["Si", 0.1242, 0.8752, 0.0468], ["Si", 0.3718, 0.6242, 0.048], ["Si", 0.6234, 0.3736, 0.0431], ["Si", 0.88, 0.1269, 0.0436], ["Si", 0.6285, 0.8747, 0.043], ["Si", 0.8705, 0.6246, 0.0431], ["Si", 0.979, 0.2776, 0.9988], ["Si", 0.2723, 0.9749, 0.0037], ["Si", 0.9847, 0.7683, 0.0025], ["Si", 0.2736, 0.4846, 0.0008], ["Si", 0.4765, 0.2718, 0.9988], ["Si", 0.7824, 0.9753, 0.0009], ["Si", 0.4726, 0.7677, 0.0048], ["Si", 0.7662, 0.4777, 0.9982], ["O", 0.5946, 0.8235, 0.7234], ["Be", 0.1479, 0.6937, 0.4992], ["Ti", 0.629, 0.2529, 0.7044], ["Ti", 0.4104, 0.4647, 0.5349], ["O", 0.2333, 0.6005, 0.8337], ["O", 0.0364, 0.8903, 0.7087], ["O", 0.4504, 0.5044, 0.8065], ["Be", 0.1114, 0.6072, 0.9355], ["Be", 0.0495, 0.5221, 0.711], ["O", 0.2317, 0.9978, 0.6976], ["O", 0.7159, 0.7315, 0.5831], ["O", 0.8054, 0.7268, 0.725], ["O", 0.467, 0.3465, 0.5734], ["O", 0.2107, 0.1854, 0.487], ["Be", 0.4811, 0.4121, 0.8487], ["Ti", 0.9459, 0.7396, 0.6991], ["Be", 0.3716, 0.7339, 0.5408], ["O", 0.0558, 0.7053, 0.963], ["O", 0.8166, 0.1825, 0.8098], ["Be", 0.7215, 0.0618, 0.6397], ["Ti", 0.4956, 0.2241, 0.613], ["O", 0.7857, 0.3179, 0.5815], ["Ti", 0.1363, 0.0089, 0.7533], ["O", 0.8841, 0.5293, 0.5978], ["O", 0.6405, 0.1753, 0.6467], ["O", 0.4774, 0.068, 0.7887], ["Ti", 0.9611, 0.9215, 0.8533], ["O", 0.5995, 0.0999, 0.4614], ["Ti", 0.4062, 0.9616, 0.5711], ["Be", 0.9796, 0.6528, 0.8581], ["O", 0.045, 0.78, 0.8467], ["Ti", 0.6037, 0.488, 0.7802], ["Ti", 0.6128, 0.6906, 0.5369], ["Be", 0.9798, 0.6101, 0.6248], ["O", 0.6143, 0.0627, 0.8731], ["Ti", 0.1938, 0.2215, 0.6414], ["Be", 0.0025, 0.8817, 0.5271], ["O", 0.0432, 0.2313, 0.9536], ["O", 0.1132, 0.6035, 0.603], ["O", 0.41, 0.9037, 0.4568], ["O", 0.8356, 0.6361, 0.8448], ["O", 0.682, 0.1045, 0.7311], ["O", 0.0125, 0.1595, 0.7497], ["O", 0.9328, 0.7669, 0.634], ["Be", 0.6649, 0.6979, 0.7367], ["O", 0.1696, 0.3641, 0.7997], ["O", 0.2378, 0.5402, 0.951], ["Ti", 0.585, 0.9838, 0.7536], ["O", 0.1002, 0.6075, 0.4662], ["O", 0.0921, 0.1119, 0.6202], ["O", 0.0745, 0.7627, 0.5347], ["Ti", 0.5391, 0.5213, 0.6636], ["O", 0.8901, 0.9088, 0.5555], ["Ti", 0.5714, 0.5878, 0.9214], ["Be", 0.1831, 0.0654, 0.51], ["O", 0.9609, 0.5727, 0.6748], ["Be", 0.2479, 0.4652, 0.6594], ["O", 0.9856, 0.9991, 0.8013], ["Ti", 0.7953, 0.4012, 0.5292], ["Ti", 0.4018, 0.2094, 0.7846], ["O", 0.6772, 0.5174, 0.6316], ["O", 0.2911, 0.6603, 0.7606], ["Be", 0.7489, 0.5858, 0.5917], ["O", 0.9319, 0.3999, 0.8437], ["O", 0.7615, 0.2601, 0.8981], ["O", 0.2516, 0.4859, 0.5427], ["Be", 0.1657, 0.8774, 0.6881], ["O", 0.2057, 0.1588, 0.8753], ["O", 0.4024, 0.2831, 0.839], ["O", 0.5109, 0.0916, 0.5766], ["O", 0.3905, 0.9089, 0.6337], ["O", 0.02, 0.5803, 0.8091], ["O", 0.4528, 0.4809, 0.8973], ["Ti", 0.1446, 0.7062, 0.7945], ["O", 0.3752, 0.8726, 0.9889], ["O", 0.5288, 0.2185, 0.9525], ["O", 0.5077, 0.7097, 0.6517], ["O", 0.652, 0.9027, 0.8028], ["O", 0.3698, 0.3718, 0.4665], ["O", 0.6912, 0.7435, 0.4883], ["Be", 0.2144, 0.6438, 0.7174], ["O", 0.9886, 0.4075, 0.7354], ["O", 0.0582, 0.9918, 0.4968], ["O", 0.196, 0.2676, 0.6977], ["O", 0.2739, 0.0085, 0.5436], ["Be", 0.2761, 0.273, 0.8636], ["O", 0.4551, 0.6172, 0.5592], ["O", 0.8724, 0.3773, 0.9849], ["O", 0.9285, 0.446, 0.4949], ["Ti", 0.5422, 0.8727, 0.6682], ["O", 0.3747, 0.3795, 0.9846], ["Ti", 0.1124, 0.2945, 0.7485], ["O", 0.6985, 0.5344, 0.5437], ["O", 0.607, 0.6963, 0.8778], ["Be", 0.336, 0.5822, 0.799], ["O", 0.2775, 0.7608, 0.5808], ["Be", 0.9216, 0.1191, 0.7862], ["Be", 0.9575, 0.1409, 0.6308], ["Be", 0.3548, 0.0238, 0.6718], ["Be", 0.885, 0.5196, 0.8133], ["O", 0.6448, 0.6565, 0.7876], ["Be", 0.686, 0.9757, 0.8451], ["Ti", 0.828, 0.8713, 0.6052], ["O", 0.6272, 0.398, 0.8355], ["O", 0.3547, 0.1526, 0.6397], ["Ti", 0.3413, 0.7125, 0.6345], ["O", 0.4778, 0.0072, 0.7001], ["O", 0.7003, 0.5232, 0.952], ["O", 0.2293, 0.3939, 0.8845], ["O", 0.6685, 0.9281, 0.6354], ["O", 0.5129, 0.3512, 0.6661], ["O", 0.1899, 0.5091, 0.7009], ["O", 0.856, 0.0424, 0.6301], ["Be", 0.3148, 0.4713, 0.9131], ["O", 0.5168, 0.5309, 0.4887], ["O", 0.8831, 0.8714, 0.9857], ["Ti", 0.7091, 0.7418, 0.8355], ["O", 0.5923, 0.5582, 0.7195], ["Ti", 0.7859, 0.314, 0.8428], ["O", 0.7297, 0.0405, 0.9569], ["O", 0.3624, 0.5439, 0.6452], ["O", 0.2326, 0.7514, 0.6782], ["O", 0.2168, 0.0295, 0.9585], ["O", 0.8864, 0.868, 0.4618], ["O", 0.1995, 0.3822, 0.6202], ["Ti", 0.833, 0.3918, 0.6325], ["Ti", 0.1194, 0.112, 0.9209], ["O", 0.7962, 0.8873, 0.8606], ["O", 0.9451, 0.2805, 0.6443], ["O", 0.0022, 0.008, 0.9002], ["O", 0.1848, 0.8761, 0.7813], ["O", 0.248, 0.1462, 0.7696], ["O", 0.7248, 0.2877, 0.4939], ["O", 0.4858, 0.832, 0.5433], ["Ti", 0.6543, 0.1466, 0.9201], ["Be", 0.8476, 0.4038, 0.7374], ["Ti", 0.1094, 0.4629, 0.8465], ["O", 0.0714, 0.6683, 0.7375], ["Be", 0.1771, 0.4852, 0.5852], ["O", 0.0504, 0.5704, 0.8923], ["O", 0.5267, 0.305, 0.7527], ["O", 0.5053, 0.688, 0.9604], ["Be", 0.1412, 0.7175, 0.5753], ["O", 0.2888, 0.7324, 0.496], ["O", 0.7872, 0.4564, 0.7793], ["O", 0.7623, 0.3526, 0.6995]]}, "definitions": "The barrier for holes is the channel's valence edge less the insulator's, and that for electrons is the insulator's conduction edge less the channel's. By our own rule, the glass's valence edge passes over one filled level for every 20 anions, which in oxides usually puts it 0.2 to 0.7 eV under the highest, and with nitrogen can put it further. Its conduction edge passes over up to as many empty levels that are spread over fewer than ten atoms.", "notes_on_the_results": {"why_null": "Most of this design's stacks have no gap, so charge can cross their interfaces and pin the line-up. The mean barriers are left null, as are those of each stack with no gap."}, "run_times": ["r²SCAN and HSE06 on the channel's crystal in our DFT code (8 atoms): 26 s on 16 vCPUs (Intel Xeon).", "melt, quench and vibrations of the glass with PET-MAD, 6 runs (120 atoms): 2,001 to 2,997 s each on 4 vCPUs (AMD EPYC, Intel Xeon).", "r²SCAN relaxation of the glass in our DFT code, 6 runs (120 atoms): 255 to 1,014 s each on 16 vCPUs (AMD EPYC, Intel Xeon).", "levels of the glass in our DFT code, once with HSE06 and twice with dielectric-dependent PBE0, 6 runs (120 atoms): 254 to 688 s each on 16 vCPUs (AMD EPYC, Intel Xeon).", "melt and quench of the insulator on the channel with PET-MAD, 10 runs (234 atoms): 1,028 to 6,361 s each on 16 vCPUs (AMD EPYC).", "r²SCAN relaxation of the stack in our DFT code, 10 runs (234 atoms): 130 to 381 s each on 16 vCPUs (AMD EPYC, Intel Xeon)."]}